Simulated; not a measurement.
{"material": "amorphous Ti₈₄Ga₁₆ oxide", "family": "optical oxide films and glasses", "design": {"base": "Ti", "second": "Ga", "second_percent": 16, "third": null, "third_percent": 0, "fourth": null, "fourth_percent": 0}, "nominal_atomic_percent": {"Ga": 5.48, "O": 65.75, "Ti": 28.77}, "method": "One cell of this glass, which learned potentials quenched from the melt and DFT then relaxed. One cell's values scatter about the glass's. Springs kept the hot anions from pairing. So fast a quench leaves more disorder than a real glass has, and the composition may really crystallise or unmix. VASP then calculated the cells in r²SCAN+rVV10 at one k-point, without spin. A cell counts as relaxed if no force is over 0.15 eV/Å. A learned potential proposes how the ions follow a strain or a field, and directions in which it slides are pinned. That can leave one cell's modulus a fifth too high. The moduli are Voigt's averages, an upper bound. Neighbours are counted within 1.32 times the cation's usual distance to its three nearest anions, and their means are over the cations. The mean bond length averages each kind of bond's median. The formation energy is from the elements' crystals and molecules, whose runs had their own cutoff and k-meshes, with no correction. The electrons' responses are plain r²SCAN's. The spectrum is of independent electrons on a finer mesh, with the empty bands raised by HSE06's shift. Tauc's line is fitted where α is 30,000 to 200,000 per cm, and no gap is given where it ends well below the cells' lowest transitions. The index is at 633 nm, from ε∞ in a finite field, with that spectrum's dispersion.", "check_against_measurements": {"summary": "Against measurements on dense films and bulk glasses of oxides and oxynitrides, this method's mean error, and its root-mean-square error in a change, were: density 1% low and 5% (45 cases); Young's modulus 18% low and 21% (29 cases); index 1% high and 3% (34 cases); dielectric constant κ 3% low and 37% (76 cases); Tauc gap 13% low and 23% (31 cases, and 1 with no value). Over amorphous materials of all sorts, they were 1% high and 2% for 50 bond lengths, and 1% high and 13% for 53 coordination numbers. No formation energy or thermal conductivity was compared.", "properties": {"density": {"bar": "met", "least_change_taken_as_resolved": "12%"}, "Young's modulus": {"bar": "missed, with an error in a change of 21% (23% among films), against a bar of 11% and 64% for predicting no change", "least_change_taken_as_resolved": "26%"}, "refractive index": {"bar": "missed, with an error in a change of 4.1% among films, against a bar of 3.5% and 19% for predicting no change", "least_change_taken_as_resolved": "7%"}, "dielectric constant κ": {"bar": "missed, with an error in a change of 37% (45% among films), against a bar of 15% and 90% for predicting no change", "least_change_taken_as_resolved": "57%"}, "Tauc gap": {"bar": "missed, with an error in a change of 23%, against a bar of 9% and 39% for predicting no change", "least_change_taken_as_resolved": "26%"}, "mean bond length": {"bar": "missed, with an error in a change of 2.7% among films, against a bar of 2% and 22% for predicting no change", "least_change_taken_as_resolved": "4%"}, "mean coordination number": {"bar": "missed, with an error in a change of 13% (15% among films), against a bar of 10% and 69% for predicting no change", "least_change_taken_as_resolved": "17%"}}}, "atoms_in_the_cell": {"Ga": 4, "O": 64, "Ti": 29}, "density_g_per_cm3": 4.08, "youngs_modulus_gpa": 137.058, "mean_coordination": 5.636, "mean_bond_length_angstrom": 1.935, "formation_energy_ev_per_atom": -3.161, "static_dielectric_constant": 29.789, "refractive_index": 2.375, "tauc_gap_ev": 3.97, "bulk_modulus_gpa": 129.89, "shear_modulus_gpa": 51.754, "electronic_dielectric_constant": 5.308, "hse06_gap_between_levels_at_gamma_ev": 4.018, "failures": [], "structure_from_the_learned_potential": {"cubic_cell_side_angstrom": 10.307, "positions_angstrom": {"Ga": [[5.225, 3.848, 4.398], [0.316, 3.704, 6.385], [5.592, 8.954, 1.35], [6.026, 1.76, 6.746]], "O": [[3.399, 1.532, 2.989], [5.036, 1.573, 8.313], [4.719, 0.124, 0.609], [8.174, 6.165, 1.023], [2.863, 6.452, 2.969], [6.234, 7.667, 2.538], [8.0, 7.045, 8.748], [7.409, 1.164, 0.98], [2.904, 4.361, 1.4], [10.269, 6.735, 10.186], [2.671, 6.3, 10.105], [2.101, 9.31, 5.643], [9.54, 0.832, 6.406], [4.15, 2.403, 0.388], [1.483, 2.319, 6.516], [4.125, 7.873, 0.916], [7.559, 1.699, 7.919], [4.255, 5.749, 6.323], [3.362, 4.109, 4.337], [0.506, 8.032, 3.426], [4.175, 8.195, 4.695], [7.226, 1.343, 5.194], [1.786, 6.924, 5.488], [2.513, 9.501, 2.804], [3.877, 4.149, 8.744], [7.45, 9.381, 7.691], [9.243, 9.649, 9.909], [9.661, 8.449, 5.691], [5.883, 2.793, 2.871], [0.913, 4.395, 9.923], [0.951, 4.606, 4.712], [8.535, 3.632, 0.411], [0.24, 5.158, 2.398], [6.965, 8.389, 4.923], [6.752, 8.488, 10.237], [1.25, 2.698, 2.577], [7.983, 4.311, 2.999], [0.68, 0.778, 4.406], [1.678, 4.852, 7.273], [2.895, 0.337, 7.476], [8.415, 10.109, 3.662], [8.991, 5.537, 5.771], [9.302, 3.173, 5.045], [2.219, 7.538, 8.042], [2.197, 9.468, 9.991], [2.07, 1.738, 9.558], [0.431, 0.468, 1.356], [8.979, 1.913, 2.724], [8.733, 8.658, 1.827], [6.676, 6.29, 6.787], [9.439, 4.045, 7.806], [8.491, 6.605, 3.595], [9.726, 1.643, 9.14], [5.576, 3.438, 6.157], [10.183, 6.676, 7.669], [5.428, 5.343, 1.481], [5.729, 10.251, 2.832], [5.89, 5.572, 4.17], [5.129, 6.515, 8.881], [0.451, 9.744, 7.895], [7.049, 4.386, 8.39], [4.517, 9.197, 8.695], [5.208, 8.129, 6.826], [5.089, 0.311, 5.761]], "Ti": [[9.808, 5.147, 0.769], [3.885, 0.762, 9.279], [5.286, 5.008, 7.832], [6.468, 10.067, 4.462], [8.829, 0.205, 1.631], [2.337, 8.071, 3.849], [5.59, 7.134, 5.244], [0.793, 0.312, 9.776], [3.888, 9.402, 6.503], [2.586, 5.321, 5.75], [6.83, 6.041, 2.478], [6.318, 7.929, 8.368], [2.791, 3.473, 10.012], [8.773, 0.156, 8.047], [3.284, 8.062, 9.521], [1.237, 6.001, 8.852], [9.133, 8.281, 3.891], [4.775, 1.505, 1.93], [8.451, 2.978, 8.902], [8.539, 7.827, 0.13], [9.366, 4.99, 4.105], [1.641, 0.832, 2.868], [3.774, 6.091, 1.404], [1.921, 4.214, 3.021], [8.282, 5.689, 7.455], [0.728, 7.999, 6.727], [9.052, 1.419, 4.717], [1.22, 0.592, 6.406], [7.654, 2.824, 1.943]]}}, "structure_relaxed_by_dft": {"cubic_cell_side_angstrom": 10.308, "positions_angstrom": {"Ga": [[5.233, 3.841, 4.397], [0.3, 3.741, 6.388], [5.586, 8.956, 1.358], [6.022, 1.757, 6.745]], "O": [[3.404, 1.546, 3.012], [5.026, 1.579, 8.315], [4.707, 0.132, 0.619], [8.179, 6.179, 1.039], [2.852, 6.452, 2.958], [6.237, 7.671, 2.548], [7.978, 7.029, 8.767], [7.42, 1.17, 0.967], [2.899, 4.367, 1.391], [10.265, 6.743, 10.189], [2.679, 6.301, 10.092], [2.095, 9.308, 5.63], [9.55, 0.834, 6.407], [4.137, 2.405, 0.398], [1.473, 2.335, 6.506], [4.122, 7.873, 0.916], [7.555, 1.691, 7.917], [4.25, 5.758, 6.331], [3.369, 4.12, 4.327], [0.501, 8.019, 3.428], [4.173, 8.176, 4.687], [7.229, 1.336, 5.209], [1.777, 6.926, 5.486], [2.513, 9.506, 2.801], [3.88, 4.151, 8.741], [7.447, 9.381, 7.697], [9.257, 9.634, 9.9], [9.657, 8.463, 5.684], [5.895, 2.782, 2.881], [0.912, 4.414, 9.918], [0.965, 4.61, 4.694], [8.542, 3.639, 0.417], [0.244, 5.155, 2.393], [6.973, 8.396, 4.94], [6.753, 8.497, 10.247], [1.25, 2.691, 2.55], [7.99, 4.307, 2.994], [0.685, 0.779, 4.4], [1.668, 4.867, 7.274], [2.901, 0.318, 7.466], [8.408, 10.111, 3.662], [9.057, 5.504, 5.801], [9.314, 3.164, 5.03], [2.221, 7.552, 8.036], [2.213, 9.469, 9.971], [2.063, 1.729, 9.546], [0.432, 0.449, 1.358], [8.987, 1.906, 2.722], [8.728, 8.659, 1.833], [6.683, 6.266, 6.767], [9.432, 4.042, 7.835], [8.487, 6.587, 3.625], [9.707, 1.633, 9.148], [5.563, 3.443, 6.169], [10.18, 6.697, 7.679], [5.43, 5.346, 1.476], [5.724, 10.26, 2.832], [5.899, 5.571, 4.172], [5.124, 6.533, 8.871], [0.456, 9.752, 7.896], [7.038, 4.384, 8.398], [4.539, 9.203, 8.71], [5.208, 8.127, 6.824], [5.094, 0.297, 5.763]], "Ti": [[9.794, 5.144, 0.775], [3.882, 0.753, 9.283], [5.286, 5.014, 7.828], [6.473, 10.064, 4.461], [8.837, 0.204, 1.639], [2.326, 8.067, 3.84], [5.595, 7.133, 5.25], [0.798, 0.298, 9.773], [3.878, 9.388, 6.486], [2.587, 5.326, 5.75], [6.825, 6.041, 2.476], [6.315, 7.958, 8.384], [2.791, 3.469, 10.001], [8.779, 0.165, 8.046], [3.303, 8.052, 9.504], [1.224, 6.012, 8.868], [9.119, 8.271, 3.896], [4.77, 1.51, 1.936], [8.431, 2.975, 8.91], [8.55, 7.83, 0.131], [9.379, 4.982, 4.105], [1.646, 0.842, 2.866], [3.774, 6.096, 1.398], [1.936, 4.209, 3.011], [8.277, 5.69, 7.464], [0.723, 8.011, 6.728], [9.058, 1.406, 4.717], [1.229, 0.61, 6.4], [7.664, 2.821, 1.942]]}}, "run_times": ["melt and quench on the learned potential PET-MAD-S 1.6 (with VASP's single points, to correct its pressure), 6 runs (97 to 102 atoms): 6,179 to 6,649 s each on 4 vCPUs (AMD EPYC).", "r²SCAN+rVV10 relaxation in VASP, 6 runs (97 to 102 atoms): 513 to 5,658 s each on 16 vCPUs (AMD EPYC, Intel Xeon).", "r²SCAN response to a field in VASP, 4 runs (97 to 102 atoms): 791 to 1,255 s each on 16 vCPUs (AMD EPYC, Intel Xeon).", "r²SCAN+rVV10 force constants in VASP, 4 runs (97 to 102 atoms): 527 to 2,690 s each on 16 vCPUs (AMD EPYC, Intel Xeon).", "r²SCAN+rVV10 elastic constants in VASP, 6 runs (97 to 102 atoms): 1,153 to 4,804 s each on 16 vCPUs (AMD EPYC, Intel Xeon).", "HSE06 levels in VASP, 4 runs (97 to 102 atoms): 161 to 272 s each on 16 vCPUs (AMD EPYC, Intel Xeon).", "r²SCAN optical spectrum in VASP, 4 runs (97 to 102 atoms): 469 to 537 s each on 16 vCPUs (AMD EPYC)."]}